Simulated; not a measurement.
{"formula": "RhAs3", "space_group": "Im-3", "property": "the elastic constants, and the bulk, shear and Young's moduli, in a hybrid", "method": {"name": "small strains in a hybrid, starting from the crystal as relaxed in B3LYP", "program": "dft", "run_in": "B3LYP", "as_run": ["The DFT code strained the relaxed crystal in B3LYP. Its stresses are corrected for a coarse k-mesh by runs of r²SCAN. r²SCAN has next to no gap there, so that correction is rough. With unscreened exchange a metal's shear constants may be further off. In our tests of HSE06 on six metals, a third fewer k-points along each axis of the coarse mesh moved the bulk modulus by up to 1% and the shear modulus by up to 17%."], "in_general": "The crystal is strained slightly along each independent direction, in the hybrid that relaxed it and its own magnetic order. Each cell's atoms are relaxed on a coarse k-mesh, and r²SCAN's change of stress on a fine one corrects for that, except in a magnetic or correlated insulator, or where a strain nearly closes r²SCAN's gap. The moduli are Hill's means at 0 K. The DFT code relaxes the crystal and each strained cell's atoms, and gives the stresses. Our own scripts combine them and fit the constants.", "caveats": ["Those differ slightly, which adds to the error of any difference between the runs, and can by itself fail a check."]}, "values": {"bulk_modulus_in_GPa": 113, "shear_modulus_in_GPa": 80, "Young's_modulus_in_GPa": 194}, "structure": {"cell": {"a": 8.611}, "sites": [["Rh", "8c", 0.25, 0.25, 0.25], ["As", "24g", 0, 0.145, 0.3489]], "relaxed_in": "B3LYP", "starting_structure": "a measured one from the Crystallography Open Database"}, "notes_on_the_results": {"notes": ["The DFT code strained the relaxed crystal in B3LYP. Its stresses are corrected for a coarse k-mesh by runs of r²SCAN. r²SCAN has next to no gap there, so that correction is rough. With unscreened exchange a metal's shear constants may be further off. In our tests of HSE06 on six metals, a third fewer k-points along each axis of the coarse mesh moved the bulk modulus by up to 1% and the shear modulus by up to 17%.", "Elastic constants in GPa (atoms relaxed under strains of about 2%): C₁₁ = 226, C₁₂ = 56.0, C₄₄ = 76.8.", "A polycrystal, by Hill's mean: bulk modulus 113 GPa, shear modulus 79.9 GPa, Young's modulus 194 GPa, Poisson's ratio 0.21.", "Held at B3LYP's lattice and not its own, and with its atoms relaxed, r²SCAN gives a bulk modulus of 106 GPa and a shear modulus of 78.3 GPa."]}, "run_times": {"this_calculation": ["r²SCAN relaxation in a fixed cell for the elastic constants, 3 runs (16 atoms, 8×8×8 k-mesh): from 66 s (3 steps) to 4.0 min (4 steps) on 16 vCPUs, summing to 6.7 min.", "B3LYP relaxation in a fixed cell for the elastic constants, 2 runs (16 atoms, 3×3×3 k-mesh): 4.2 min (5 steps) and 7.2 min (4 steps) on 16 vCPUs.", "r²SCAN single point for the elastic constants, 2 runs (16 atoms, 3×3×3 k-mesh): 7 s each on 4 vCPUs (AMD EPYC).", "r²SCAN single point for the elastic constants, 2 runs (16 atoms, 8×8×8 k-mesh): 21 to 57 s each on 16 vCPUs.", "Together these used 5.2 vCPU-hours."]}}